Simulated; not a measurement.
{"about": "The threshold displacement energy is the least kinetic energy that one atom of a crystal has to be given for a defect to be left behind. It decides which ions and electrons damage the crystal in plasma etching, ion implantation and electron microscopy, and it depends strongly on the direction of the kick.", "case": "Si, bonded to 4 O, in SiO2 (α-quartz structure), kicked in one direction (random direction 3, along [−0.41 0.18 0.24 −1], 51° from pointing at a bonded neighbour)", "series": ["Displacing Si, bonded to 4 O, in SiO2 (α-quartz structure), as the kick's direction (indexed in hexagonal axes) changes", "Displacing an atom A, bonded to 4 X, in crystals AX2 of the α-quartz structure, with the kick's direction fixed (random direction 3, along [−0.41 0.18 0.24 −1], 51° from pointing at a bonded neighbour), as the crystal changes"], "method": "Born–Oppenheimer molecular dynamics in r²SCAN, in VASP (plane waves to 400 eV, the PAW files Si_GW, O_GW_new, the Γ point alone, no spin, and Gaussian smearing of 0.1 eV), in a cell of 180 atoms at the lattice constants of r²SCAN. One atom of the relaxed crystal is given the kick, and our own velocity Verlet integrator moves the atoms on VASP's forces. Friction on the half of the atoms that lie farthest from the kick stands in for the rest of the crystal. A trajectory ends once every atom is back on a site of its own element, though not necessarily its first one, or once the damage has stopped changing. What is left is then relaxed, and counts as damage if an atom is still out of place and the cell lies over 0.5 eV above the perfect one. The kick is raised in strides of 20%, or more while no atom gets far, and the first stride that leaves damage is halved. Where an atom first went over 1.8 bonds and came back, at under two thirds of the threshold, the kicks 9.5% on either side are tried too.", "limits": "The nuclei are classical and start at rest, with no thermal or zero-point motion, which would blur the threshold. The electrons stay in their lowest state without spin, so excited states and doping play no part. The cell as a whole is neutral, though a vacancy and an interstitial in it can take opposite charges. Damage counts as lasting if it's still there at the end, however small the barrier to its healing, so much of it may not survive at room temperature. A stronger kick doesn't always leave more damage, and a narrow window of damage can be missed between the kicks that were tried, or below them.", "tests_of_the_method": "The cell's size, the friction and the rules for ending a trajectory were tested without DFT, on 180 thresholds in eight classical models of Si, diamond, SiC, GaN, CdTe, quartz and MgO, against longer runs in cells of about 4,000 atoms with no friction, and with the damage relaxed in both. Of the thresholds for any damage, 60% were the same and 86% within 20%, but 8% differed by over a factor of 1.5, and those for a vacancy and an interstitial did about as well. In the same models a search in steps of 9.5% found a lower window of damage in a tenth of the cases, a median 30% lower. The PAW files' errors at short range are from two free atoms' energy in r²SCAN, in VASP at 400 eV, less that with all electrons, in PySCF. Of 24 relaxed vacancy–interstitial pairs that were drawn at random (in Al2O3, AlN, GaAs, Ge, MgO, Si3N4, SiC, SiGe, SiO2), and run for 0.5 ps at about 250 K, 24 lasted. ", "lab_check": "In oxides this method missed its check against measurements. It sets r²SCAN's least threshold for a vacancy and an interstitial, over 10 to 16 directions, against one study's least threshold for each atom, as measured by irradiation with electrons: Al in Al2O3, 16.4 against 18 eV (−9%, Radiation Effects 74, 181 (1983)); O in Al2O3, 21.6 against 76 eV (−72%, Radiation Effects 74, 181 (1983)); O in MgO, 19.7 against 49 eV (−60%, J. Chem. Phys. 90, 807 (1989)). Other measurements for O in Al2O3 run from 40 to 90 eV. The median error is 60%, against a pass mark of 25%. Of the 3 pairs whose measured values differ by a factor of 1.5 or more, 3 are in the right order, against a mark of 80%, and the error in their log ratios is 81% of those ratios' size, against a mark of 50%. That is 3 of the 6 atoms that were planned, and the rest were left out for their cost and their little use in chips. Our damage may be among any element and has to last only a picosecond or less, whereas a measurement is put down to one element, and sees only defects that last far longer. The cause of the miss isn't known. These lowest pairs were each run for 0.5 ps at about 280 K and at 890 K. That of O in Al2O3 healed in one of its two runs, but the next lowest, at 23.7 eV, lasted, as did the other two.", "crystal_in_r²SCAN": {"name": "SiO2 (α-quartz structure)", "axes_in_which_directions_are_indexed_Å": {"a": [4.908, 0.0, 0.0], "b": [-2.454, 4.25, 0.0], "c": [0.0, 0.0, 5.402]}, "volume_per_atom_Å³": 12.52, "masses_Da": {"Si": 28.08, "O": 16.0}, "shortest_distance_between_the_supercell's_images_Å": 14.1, "the_struck_atom's_bonds_Å": {"O": [1.62, 1.62, 1.62, 1.62]}, "the_struck_atom's_Bader_charge": 3.23, "mean_Bader_charges": {"Si": 3.23, "O": -1.62}}, "direction": {"name": "random direction 3, along [−0.41 0.18 0.24 −1], 51° from pointing at a bonded neighbour", "unit_vector": [-0.489, -0.04, -0.871], "atoms_near_its_line": [{"element": "O", "ahead_Å": 0.55, "aside_Å": 1.52}, {"element": "O", "ahead_Å": 1.05, "aside_Å": 1.23}]}, "threshold_displacement_energy_in_r²SCAN": {"for_any_lasting_damage": {"eV": 31.1, "between_eV": [29.7, 32.6]}, "for_a_vacancy_and_an_interstitial": {"eV": 37.4, "between_eV": [35.7, 39.1]}, "about": "Each is the middle of the two kicks that it lies between. The second needs an empty site: one that is left over when as many sites as possible are each given an atom of their own, within 0.8 of their shortest bond, or 0.65 for an atom of another element that has a nearer site. In this open network, an atom with up to four neighbours also fills its first site while it keeps half of them, and has no bond to its own element. And a left-over site with up to four neighbours counts as empty only if the changes in all the atoms' coordination numbers, taken without sign and with 2 more for each bond between anions, add up to more than its own number of neighbours. Otherwise the network is taken to have only switched bonds. The second is usually sought up to three times the first, or 153 eV. The first also counts switched bonds and swapped atoms, if they cost over 0.5 eV. Either counts damage among any of the crystal's elements, and not only the struck one."}, "kicks_tried_in_r²SCAN": [{"kick_eV": 11.9, "outcome": "no damage: the crystal healed", "farthest_move_of_the_struck_atom_Å": 1.68, "most_kinetic_energy_of_another_atom_eV": 1.6, "fs": 179, "steps": 59, "drift_in_energy_as_percent_of_the_kick": 2.5}, {"kick_eV": 14.3, "outcome": "no damage: the crystal healed", "farthest_move_of_the_struck_atom_Å": 1.76, "most_kinetic_energy_of_another_atom_eV": 1.7, "fs": 185, "steps": 64, "drift_in_energy_as_percent_of_the_kick": 2.3}, {"kick_eV": 17.2, "outcome": "no damage: the crystal healed", "farthest_move_of_the_struck_atom_Å": 1.92, "most_kinetic_energy_of_another_atom_eV": 1.9, "fs": 172, "steps": 61, "drift_in_energy_as_percent_of_the_kick": 1.8}, {"kick_eV": 20.6, "outcome": "no damage: the crystal healed", "farthest_move_of_the_struck_atom_Å": 2.12, "most_kinetic_energy_of_another_atom_eV": 2.1, "fs": 163, "steps": 72, "drift_in_energy_as_percent_of_the_kick": 1.1}, {"kick_eV": 24.8, "outcome": "no damage: the crystal healed", "farthest_move_of_the_struck_atom_Å": 2.39, "most_kinetic_energy_of_another_atom_eV": 2.4, "fs": 173, "steps": 87, "drift_in_energy_as_percent_of_the_kick": 2.0}, {"kick_eV": 29.7, "outcome": "no damage: the crystal healed", "farthest_move_of_the_struck_atom_Å": 3.22, "most_kinetic_energy_of_another_atom_eV": 2.5, "fs": 193, "steps": 96, "drift_in_energy_as_percent_of_the_kick": 1.0}, {"kick_eV": 32.6, "outcome": "damage with no empty site (atoms between sites or sharing one: 1 O and 2 Si; atoms that are shifted, but keep their neighbours: 5 O)", "farthest_move_of_the_struck_atom_Å": 3.63, "most_kinetic_energy_of_another_atom_eV": 2.3, "stored_energy_eV": 9.51, "fs": 424, "steps": 153, "drift_in_energy_as_percent_of_the_kick": -0.2}, {"kick_eV": 35.7, "outcome": "damage with no empty site (atoms between sites or sharing one: 5 O and 3 Si; atoms that are shifted, but keep their neighbours: 7 O and 1 Si)", "farthest_move_of_the_struck_atom_Å": 5.72, "most_kinetic_energy_of_another_atom_eV": 2.1, "stored_energy_eV": 10.76, "fs": 487, "steps": 171, "drift_in_energy_as_percent_of_the_kick": -0.4}, {"kick_eV": 39.1, "outcome": "damage (empty sites: 1 Si; atoms between sites or sharing one: 4 O and 1 Si; atoms that are shifted, but keep their neighbours: 4 O)", "farthest_move_of_the_struck_atom_Å": 7.22, "most_kinetic_energy_of_another_atom_eV": 2.1, "stored_energy_eV": 17.91, "fs": 479, "steps": 171, "drift_in_energy_as_percent_of_the_kick": -0.1}, {"kick_eV": 42.8, "outcome": "damage (empty sites: 1 O and 1 Si; atoms between sites or sharing one: 2 O and 1 Si; atoms that are shifted, but keep their neighbours: 1 O)", "farthest_move_of_the_struck_atom_Å": 7.89, "most_kinetic_energy_of_another_atom_eV": 2.2, "stored_energy_eV": 18.62, "fs": 421, "steps": 167, "drift_in_energy_as_percent_of_the_kick": 0.3}], "course_of_the_weakest_damaging_kick_in_r²SCAN": {"kick_eV": 32.6, "columns": ["fs", "the struck atom's distance from its site, Å", "its kinetic energy, eV", "the cell's potential energy, eV"], "rows": [[3.76, 0.55, 27.34, 4.98], [5.31, 0.75, 24.5, 7.02], [7.77, 1.06, 21.84, 8.27], [11.35, 1.48, 19.26, 10.66], [16.16, 1.99, 14.99, 14.71], [25.31, 2.74, 5.47, 21.64], [37.91, 3.28, 2.51, 23.02], [56.02, 3.62, 0.49, 24.08], [84.11, 3.34, 0.82, 22.88], [124.62, 2.87, 0.6, 21.04], [184.76, 2.77, 0.43, 17.97], [275.79, 2.78, 0.2, 16.41], [413.59, 2.88, 0.0, 14.18]], "highest_potential_energy": {"eV": 24.64, "as_percent_of_the_kick": 76, "fs": 45.0, "the_struck_atom's_distance_from_its_site_Å": 3.47}, "most_kinetic_energy_of_another_atom": {"element": "O", "eV": 2.34, "fs": 30.0}, "closest_approaches_Å": {"O–O": 2.13, "O–Si": 1.34, "Si–Si": 2.32}, "error_of_the_PAW_files_for_two_free_atoms_that_close_as_percent_of_the_kick": {"O–Si": 0.3}}, "what_it_leaves_in_r²SCAN": {"kick_eV": 32.6, "the_struck_atom_ends": "between sites, 2.8 Å from its start", "empty_sites": [], "atoms_out_of_place": 8, "the_six_that_moved_most": [{"atom": "the struck Si (number 0)", "moved_Å": 2.81, "nearest_site": "O", "from_that_site_Å": 2.02, "neighbours_Å": [["O", 1.57], ["O", 1.59], ["O", 1.65], ["O", 1.84], ["Si", 2.56]]}, {"atom": "another O (number 7)", "moved_Å": 1.78, "nearest_site": "O", "from_that_site_Å": 1.21, "neighbours_Å": [["Si", 1.65], ["Si", 1.71]]}, {"atom": "another Si (number 2)", "moved_Å": 1.56, "nearest_site": "Si", "from_that_site_Å": 1.56, "neighbours_Å": [["O", 1.6], ["O", 1.61], ["O", 1.63], ["O", 1.66]]}, {"atom": "another O (number 93)", "moved_Å": 1.22, "nearest_site": "O", "from_that_site_Å": 1.22, "neighbours_Å": [["Si", 1.59], ["Si", 1.64]], "note": "It keeps the neighbours that it started with."}, {"atom": "another O (number 5)", "moved_Å": 1.18, "nearest_site": "O", "from_that_site_Å": 1.18, "neighbours_Å": [["Si", 1.67], ["Si", 1.68]], "note": "It keeps the neighbours that it started with."}, {"atom": "another O (number 8)", "moved_Å": 0.82, "nearest_site": "O", "from_that_site_Å": 0.82, "neighbours_Å": [["Si", 1.61], ["Si", 1.63]], "note": "It keeps the neighbours that it started with."}], "atoms_that_took_a_like_atom's_site": 0, "stored_energy_eV": 9.51, "stored_as_percent_of_the_kick": 29}, "what_the_weakest_kick_that_empties_a_site_leaves_in_r²SCAN": {"kick_eV": 39.1, "the_struck_atom_ends": "between sites, 6.4 Å from its start", "empty_sites": [{"element": "Si", "from_the_struck_atom's_site_Å": 0.0}], "atoms_out_of_place": 9, "the_six_that_moved_most": [{"atom": "the struck Si (number 0)", "moved_Å": 6.41, "nearest_site": "O", "from_that_site_Å": 1.59, "from_the_nearest_empty_site_or_its_periodic_image_Å": 6.41, "neighbours_Å": [["O", 1.65], ["O", 1.9], ["O", 2.21], ["Si", 2.71], ["Si", 2.72]]}, {"atom": "another O (number 6)", "moved_Å": 1.69, "nearest_site": "O", "from_that_site_Å": 1.32, "from_the_nearest_empty_site_or_its_periodic_image_Å": 2.88, "neighbours_Å": [["Si", 1.65], ["Si", 1.68]]}, {"atom": "another O (number 8)", "moved_Å": 1.07, "nearest_site": "O", "from_that_site_Å": 1.07, "from_the_nearest_empty_site_or_its_periodic_image_Å": 4.57, "neighbours_Å": [["Si", 1.66], ["Si", 1.66]], "note": "It keeps the neighbours that it started with."}, {"atom": "another O (number 21)", "moved_Å": 1.02, "nearest_site": "O", "from_that_site_Å": 1.02, "from_the_nearest_empty_site_or_its_periodic_image_Å": 6.7, "neighbours_Å": [["Si", 1.61], ["Si", 1.62]], "note": "It keeps the neighbours that it started with."}, {"atom": "another O (number 52)", "moved_Å": 0.98, "nearest_site": "O", "from_that_site_Å": 0.98, "from_the_nearest_empty_site_or_its_periodic_image_Å": 5.38, "neighbours_Å": [["Si", 1.65], ["Si", 1.66]]}, {"atom": "another O (number 95)", "moved_Å": 0.84, "nearest_site": "O", "from_that_site_Å": 0.84, "from_the_nearest_empty_site_or_its_periodic_image_Å": 1.2, "neighbours_Å": [["O", 1.48], ["Si", 1.69]]}], "atoms_that_took_a_like_atom's_site": 0, "stored_energy_eV": 17.91, "stored_as_percent_of_the_kick": 46}, "energies_by_method": {"about": "Single points in VASP, without spin, on the r²SCAN structures from the kick of 32.6 eV, each less the perfect cell's energy in the same method. They show how far the methods agree on the energies behind the threshold, and aren't thresholds themselves.", "potential_energy_of_its_highest_frame": {"r²SCAN": {"eV": 24.64}, "PBEsol": {"eV": 22.36, "percent_over_r²SCAN": -9.3}, "RPBE": {"eV": 22.14, "percent_over_r²SCAN": -10.2}, "HSE06": {"eV": 25.86, "percent_over_r²SCAN": 4.9}, "with_other_settings": {"r²SCAN on four k-points": {"eV": 24.64, "percent_over_r²SCAN": 0.0}}, "the_methods_agree_on_its_sign": true}, "energy_stored_in_the_relaxed_damage": {"r²SCAN": {"eV": 9.51}, "PBEsol": {"eV": 9.03, "percent_over_r²SCAN": -5.0}, "RPBE": {"eV": 9.52, "percent_over_r²SCAN": 0.2}, "HSE06": {"eV": 9.93, "percent_over_r²SCAN": 4.4}, "with_other_settings": {"r²SCAN on four k-points": {"eV": 9.51, "percent_over_r²SCAN": 0.0}}, "the_methods_agree_on_its_sign": true}, "spin": "In r²SCAN, a start from parallel moments on the atoms around the damage finds no lower state with spin."}, "projectiles_from_r²SCAN's_threshold_for_any_damage": {"about": "The least energy with which each could hand a free atom of this element 31.1 eV, in one head-on collision. These aren't a real ion's thresholds: it loses energy on its way in and pushes on several atoms at once, but in a compound can hand on more by way of another element's atom.", "ions_eV": {"H": 232.0, "He": 71.2, "B": 38.7, "F": 32.3, "Ar": 32.1, "As": 39.2, "Xe": 53.6}, "electron_keV": 306.0}, "doubts": ["Some of these results are doubtful; see the notes after them."], "structures": {"about": "Lengths are in Å, positions are Cartesian, and atoms are counted from 0.", "primitive_cell": {"symbols": ["Si", "Si", "Si", "O", "O", "O", "O", "O", "O"], "cell": [[4.9076, 0.0, 0.0], [-2.4538, 4.2501, 0.0], [0.0, 0.0, 5.4025]], "positions": [[2.2936, 0.0, 3.6016], [3.7608, 1.9863, 1.8008], [1.307, 2.2638, 0.0], [-1.0976, 3.095, 2.9776], [0.3223, 1.752, 1.1768], [0.7753, 3.6532, 4.7784], [3.2291, 0.5969, 2.4248], [1.3562, 1.1551, 4.2256], [2.7761, 2.4981, 0.624]]}, "struck_atom_of_the_primitive_cell": 0, "supercell_in_primitive_vectors": [[-1, -3, 1], [3, 1, -1], [0, 2, 2]], "struck_atom_of_the_supercell": {"number": 0, "starts_at": [7.2, -8.5, 9.005]}, "supercell_after_the_kick_of_32.6_eV": {"symbols": ["Si", "Si", "Si", "O", "O", "O", "O", "O", "O", "Si", "Si", "Si", "O", "O", "O", "O", "O", "O", "Si", "Si", "Si", "O", "O", "O", "O", "O", "O", "Si", "Si", "Si", "O", "O", "O", "O", "O", "O", "Si", "Si", "Si", "O", "O", "O", "O", "O", "O", "Si", "Si", "Si", "O", "O", "O", "O", "O", "O", "Si", "Si", "Si", "O", "O", "O", "O", "O", "O", "Si", "Si", "Si", "O", "O", "O", "O", "O", "O", "Si", "Si", "Si", "O", "O", "O", "O", "O", "O", "Si", "Si", "Si", "O", "O", "O", "O", "O", "O", "Si", "Si", "Si", "O", "O", "O", "O", "O", "O", "Si", "Si", "Si", "O", "O", "O", "O", "O", "O", "Si", "Si", "Si", "O", "O", "O", "O", "O", "O", "Si", "Si", "Si", "O", "O", "O", "O", "O", "O", "Si", "Si", "Si", "O", "O", "O", "O", "O", "O", "Si", "Si", "Si", "O", "O", "O", "O", "O", "O", "Si", "Si", "Si", "O", "O", "O", "O", "O", "O", "Si", "Si", "Si", "O", "O", "O", "O", "O", "O", "Si", "Si", "Si", "O", "O", "O", "O", "O", "O", "Si", "Si", "Si", "O", "O", "O", "O", "O", "O"], "cell": [[2.4538, -12.7503, 5.4025], [12.269, 4.2501, -5.4025], [-4.9076, 8.5002, 10.8049]], "positions": [[6.9, -8.37, 6.21], [8.68, -6.19, 7.16], [6.1, -4.97, 6.32], [3.57, -5.29, 8.6], [5.27, -6.3, 6.79], [4.99, -4.62, 11.11], [7.92, -7.61, 7.13], [6.03, -5.61, 9.31], [7.69, -5.23, 6.29], [4.72, -4.51, 9.46], [6.17, -2.2, 7.07], [3.66, -1.92, 5.41], [1.39, -1.2, 8.43], [2.77, -2.54, 6.6], [3.31, -0.59, 10.17], [5.71, -3.77, 7.4], [4.19, -2.96, 9.45], [5.13, -1.6, 6.0], [4.83, -4.34, 14.32], [6.27, -2.2, 12.68], [3.87, -2.0, 10.73], [1.47, -1.27, 13.67], [2.75, -2.62, 11.74], [3.03, -0.85, 15.84], [5.9, -3.61, 13.38], [3.81, -3.18, 14.89], [5.21, -1.7, 11.57], [2.15, 0.07, 3.65], [3.69, 1.78, 1.49], [1.22, 1.95, -0.25], [-0.97, 3.11, 2.77], [0.3, 1.55, 1.01], [0.68, 3.65, 4.8], [3.16, 0.81, 2.62], [1.12, 1.15, 4.23], [2.77, 1.82, 0.17], [2.34, -0.01, 9.0], [3.77, 1.96, 7.1], [1.23, 2.26, 5.42], [-1.08, 3.07, 8.49], [0.31, 1.78, 6.66], [0.88, 3.62, 10.22], [3.22, 0.58, 7.79], [1.37, 1.1, 9.68], [2.74, 2.4, 5.92], [2.24, -0.15, 14.48], [3.79, 1.98, 12.74], [1.34, 2.21, 10.85], [-1.04, 3.09, 13.9], [0.33, 1.77, 12.04], [0.78, 3.94, 15.64], [3.25, 0.65, 13.54], [1.38, 0.71, 15.6], [2.8, 2.37, 11.53], [-0.07, 4.2, 9.04], [1.36, 6.08, 7.06], [-1.21, 6.39, 5.32], [-3.42, 7.08, 8.33], [-2.22, 5.74, 6.41], [-1.65, 7.86, 10.08], [0.85, 4.74, 7.82], [-0.97, 5.39, 9.65], [0.23, 6.57, 6.0], [-0.21, 4.37, 14.43], [1.31, 6.32, 12.65], [-1.09, 6.52, 10.79], [-3.57, 7.41, 13.69], [-2.09, 6.03, 11.96], [-1.87, 7.96, 15.65], [0.7, 4.93, 13.23], [-1.21, 5.51, 15.0], [0.36, 6.84, 11.44], [9.69, -4.15, 3.55], [11.12, -2.25, 1.72], [8.63, -2.05, 0.02], [6.26, -1.09, 3.04], [7.69, -2.49, 1.26], [8.17, -0.45, 4.78], [10.57, -3.66, 2.29], [8.77, -2.97, 4.14], [10.14, -1.76, 0.53], [9.69, -4.29, 9.08], [11.09, -2.43, 7.1], [8.68, -1.87, 5.33], [6.26, -1.28, 8.39], [7.63, -2.38, 6.44], [8.18, -0.62, 10.07], [10.45, -3.78, 7.73], [8.7, -3.16, 9.65], [10.13, -1.72, 6.02], [7.17, 0.13, 3.63], [8.68, 1.97, 1.81], [6.23, 1.93, 0.04], [3.7, 3.39, 1.81], [5.22, 1.33, 1.13], [5.5, 3.87, 4.83], [8.16, 0.58, 2.41], [6.27, 1.33, 4.16], [7.64, 2.39, 0.62], [7.14, -0.04, 8.97], [8.55, 2.04, 7.15], [6.09, 2.53, 5.31], [3.75, 3.09, 8.28], [5.23, 1.72, 6.51], [5.59, 3.52, 10.15], [7.98, 0.66, 7.79], [6.12, 0.98, 9.7], [7.62, 2.62, 6.0], [7.24, 0.06, 14.45], [8.69, 1.92, 12.49], [6.14, 2.16, 10.81], [3.83, 3.14, 13.86], [5.24, 1.71, 12.1], [5.81, 3.83, 15.5], [8.16, 0.6, 13.24], [6.35, 1.26, 15.06], [7.66, 2.39, 11.33], [4.68, 4.19, 8.99], [6.14, 6.27, 7.21], [3.61, 6.85, 5.53], [1.56, 7.24, 8.19], [2.75, 5.68, 6.28], [3.15, 7.83, 10.21], [5.64, 4.91, 7.91], [3.72, 5.3, 9.69], [5.09, 6.9, 6.13], [14.61, -4.25, 3.52], [16.0, -2.1, 1.97], [13.64, -1.95, 0.01], [11.12, -1.17, 2.93], [12.6, -2.45, 1.14], [12.96, -0.68, 4.8], [15.66, -3.59, 2.47], [13.59, -3.11, 4.04], [15.05, -1.65, 0.75], [12.06, -0.04, 3.61], [13.58, 1.96, 1.84], [11.15, 2.28, 0.01], [8.69, 3.13, 2.94], [10.14, 1.76, 1.16], [10.57, 3.65, 4.77], [13.02, 0.57, 2.46], [11.11, 1.12, 4.22], [12.62, 2.49, 0.65], [12.11, -0.15, 8.87], [13.59, 1.87, 7.06], [11.04, 2.24, 5.39], [8.69, 3.12, 8.37], [10.04, 1.75, 6.56], [10.67, 3.45, 10.09], [13.06, 0.5, 7.73], [10.96, 0.89, 9.34], [12.53, 2.45, 6.0], [9.62, 4.27, 3.61], [11.11, 6.27, 1.86], [8.74, 6.69, -0.03], [6.4, 7.15, 3.23], [7.64, 6.27, 1.06], [8.27, 8.01, 4.84], [10.53, 4.87, 2.41], [8.76, 5.47, 4.26], [10.17, 6.88, 0.68], [9.7, 4.19, 9.01], [11.13, 6.25, 7.29], [8.67, 6.55, 5.45], [6.27, 7.38, 8.39], [7.59, 6.06, 6.54], [8.23, 7.9, 10.1], [10.66, 4.83, 7.87], [8.87, 5.37, 9.73], [10.1, 6.78, 6.17], [7.24, 8.52, 8.98], [8.69, 10.51, 7.14], [6.24, 10.77, 5.37], [3.82, 11.66, 8.46], [5.26, 10.36, 6.59], [5.73, 12.19, 10.21], [8.16, 9.12, 7.78], [6.33, 9.68, 9.63], [7.73, 10.99, 5.93]]}}, "notes_on_the_results": {"doubts": ["At 35.7 eV a site of Si is left over, but counts as switched bonds since nearly every atom keeps its usual number of neighbours, so the threshold for a vacancy may rest on our rule for an empty site."]}, "run_times": ["r²SCAN relaxation of the crystal's own cell in VASP (9 atoms): 445 s on 16 vCPUs (AMD EPYC).", "r²SCAN relaxation in VASP (180 atoms): 1,150 s on 32 vCPUs (AMD EPYC).", "a leg of a r²SCAN trajectory in VASP, 42 runs (180 atoms): 807 to 8,072 s each on 32 vCPUs (AMD EPYC, Intel Xeon).", "r²SCAN relaxation after a trajectory, in VASP, 5 runs (180 atoms): 1,147 to 5,496 s each on 32 vCPUs (AMD EPYC, Intel Xeon).", "single points in VASP (r²SCAN, PBEsol, RPBE), 3 runs (180 atoms): 206 to 1,021 s each on 32 vCPUs (AMD EPYC, Intel Xeon).", "single point in VASP (r²SCAN), 4 runs (180 atoms): 306 to 2,509 s each on 32 vCPUs (AMD EPYC).", "single points in VASP (r²SCAN, HSE06), 3 runs (180 atoms): 940 to 3,592 s each on 32 vCPUs (AMD EPYC, Intel Xeon).", "r²SCAN single point in VASP, with Bader's charges by critic2 (180 atoms): 228 s on 32 vCPUs (Intel Xeon)."]}